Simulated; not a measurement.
{"formula": "Ca4SmO(BO3)3", "space_group": "Cm", "property": "dielectric response", "method": {"name": "r²SCAN perturbation theory, at 0 K", "program": "our DFT code", "known_error": "In our tests against measurements, in r²SCAN, electronic permittivities of main-group and closed-shell compounds were typically 4% too high (65 crystals), and static ones under 20 were 4% off (85, mostly measured at room temperature); in oxides with 4f in the core, three electronic ones were within 7% and four static ones under 30 were 1 to 22% off."}, "notes": ["The indices and the reflectance, at normal incidence, hold well below the gap and above the vibrations, and the polarisability is by Clausius and Mossotti's relation. A single permittivity is a mean over directions, and the single index and the reflectance follow from the mean electronic permittivity. The principal indices are listed lowest first, and the birefringence is their spread.", "Tensors have x along a and y in the plane of a and b, and a Born tensor is that of the atom at its site's listed position, with a row for each direction of the field. An element's sites are numbered in the structure's order.", "The listed frequencies are harmonic, at Γ and transverse, with each degenerate set given once. Stability away from Γ wasn't calculated.", "The static permittivity is for a cell that keeps its shape, so it leaves out any part from a piezoelectric strain.", "The remaining notes are on the crystal's structure and ground state.", "Sm is calculated as trivalent, with its 4f electrons held in the core, so their moment and levels are left out. Its PAW file is pslibrary's, regenerated with an added f projector that was set by agreement with VASP.", "Sm's empty 4f level may really lie below the conduction band, and narrow the gap.", "The gap in r²SCAN is usually too narrow, unless a real 4f level lies inside it."], "values": {"static_permittivity": 10.5, "electronic_permittivity": 3.04, "ionic_permittivity": 7.51, "refractive_index": 1.74, "principal_refractive_indices": [1.724, 1.75, 1.757], "birefringence": 0.034, "reflectance_below_the_gap": 0.073, "electronic_polarisability_Å3_per_formula_unit": 21.9, "static_permittivity_tensor": [[8.95, 0, 0.85], [0, 12.6, 0], [0.85, 0, 10.1]], "electronic_permittivity_tensor": [[3.06, 0, 0.05], [0, 3.06, 0], [0.05, 0, 3.0]], "born_charges_e": [{"site": "Ca1", "mean": 2.43, "tensor": [[2.53, -0.16, 0.05], [-0.13, 2.35, -0.02], [0.06, -0.05, 2.42]]}, {"site": "Ca2", "mean": 2.38, "tensor": [[2.38, -0.12, 0.02], [-0.11, 2.41, -0.07], [0.01, -0.05, 2.36]]}, {"site": "Sm", "mean": 3.78, "tensor": [[3.35, 0, -0.29], [0, 3.61, 0], [-0.24, 0, 4.37]]}, {"site": "B1", "mean": 2.09, "tensor": [[2.92, 0, 0.63], [0, 2.82, 0], [0.55, 0, 0.54]]}, {"site": "B2", "mean": 1.93, "tensor": [[2.29, -0.37, 0.53], [-0.44, 2.22, 0.8], [0.54, 0.79, 1.28]]}, {"site": "O1", "mean": -2.36, "tensor": [[-2.37, 0, 0.11], [0, -1.9, 0], [0.09, 0, -2.82]]}, {"site": "O2", "mean": -2.05, "tensor": [[-2.92, 0, -0.25], [0, -1.44, 0], [-0.21, 0, -1.8]]}, {"site": "O3", "mean": -1.85, "tensor": [[-2.03, -0.22, -0.45], [-0.21, -1.75, -0.14], [-0.44, -0.15, -1.78]]}, {"site": "O4", "mean": -1.88, "tensor": [[-1.98, 0.42, -0.15], [0.39, -2.31, 0.11], [-0.14, 0.09, -1.36]]}, {"site": "O5", "mean": -1.87, "tensor": [[-1.62, 0.02, -0.09], [0.03, -2.32, -0.49], [-0.08, -0.5, -1.66]]}, {"site": "O6", "mean": -1.88, "tensor": [[-2.06, 0.27, 0], [0.28, -2.14, -0.19], [-0.04, -0.12, -1.42]]}], "infrared_active_frequencies_cm-1": [26, 97, 107, 110, 126, 128, 140, 152, 163, 173, 197, 209, 231, 241, 243, 245, 251, 255, 268, 277, 288, 291, 295, 297, 299, 301, 310, 319, 328, 333, 383, 397, 463, 589, 596, 599, 608, 618, 628, 737, 747, 749, 935, 937, 947, 1228, 1255, 1266, 1286, 1308, 1350], "permittivity_that_each_adds": [0.06, 0.31, 0.05, 0.26, 1.29, 0.07, 0.0, 0.08, 0.09, 0.44, 0.2, 0.22, 0.3, 0.24, 0.18, 0.03, 0.7, 0.1, 0.01, 0.36, 0.23, 0.09, 0.02, 0.19, 0.14, 0.07, 0.03, 0.65, 0.28, 0.04, 0.04, 0.2, 0.09, 0.01, 0.0, 0.0, 0.01, 0.0, 0.01, 0.02, 0.0, 0.04, 0.0, 0.0, 0.0, 0.11, 0.15, 0.08, 0.0, 0.0, 0.0], "other_optical_frequencies_cm-1": [], "highest_polar_longitudinal_frequency_cm-1": 1360}, "structure": {"cell": {"a": 8.093, "b": 15.981, "c": 3.574, "beta": 101.35}, "sites": [["Ca", "4b", 0, 0.1129, 0], ["Ca", "4b", 0.1242, 0.3176, 0.331], ["Sm", "2a", 0.3578, 0, 0.6705], ["B", "2a", 0.7355, 0, 0.3736], ["B", "4b", 0.3106, 0.1944, 0.7558], ["O", "2a", 0.1822, 0, 0.0901], ["O", "2a", 0.5618, 0, 0.2762], ["O", "4b", 0.1543, 0.1708, 0.5578], ["O", "4b", 0.3215, 0.4252, 0.4222], ["O", "4b", 0.3273, 0.269, 0.9502], ["O", "4b", 0.4496, 0.1437, 0.7547]], "relaxed_in": "r²SCAN", "starting_structure": "a measured one from the Crystallography Open Database"}, "ground_state": {"method": "r²SCAN", "program": "our DFT code", "energy_above_hull_meV_per_atom": 0, "magnetic_order_without_4f_moments": "none"}, "notes_on_the_results": {"notes": ["Of the 7.51 that the ions add to the mean permittivity, 1.29 comes from the vibration at 126 cm⁻¹ (kinetic energy 54% O and 39% Ca), 0.70 from that at 251 cm⁻¹ (72% O, 14% Ca and 12% B) and 0.65 from that at 319 cm⁻¹ (57% O and 34% Ca). The lowest vibration that adds 0.1 or more is at 97 cm⁻¹ (53% Sm, 26% O and 17% Ca), and adds 0.31. The polar vibrations' mean frequency, weighted by what each adds and taken over inverse squares, is 181 cm⁻¹. That leaves out those under 97 cm⁻¹, which together add only 0.06.", "The lowest optical vibration's kinetic energy is 50% O, 26% Ca and 23% Sm, and the highest one's 70% B and 29% O."]}, "run_times": {"this_property": ["Our DFT code, r²SCAN DFPT Γ-point phonons, permittivity and Born charges with their ground state (18 atoms, 48 k-points): 7.3 min on 16 vCPUs (AMD EPYC)."]}}